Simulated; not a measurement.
{"formula": "Rb2O2", "space_group": "Immm", "property": "lattice thermal conductivity", "of": {"temperature_K": 300}, "method": {"name": "the phonons' Boltzmann equation with three-phonon, four-phonon and isotope scattering, and wave-like tunnelling between branches, on forces from r²SCAN", "program": "The DFT code, phono3py 4.13 and FourPhonon 1.3, with our own scripts for the force constants", "known_error": "In our tests near 300 K, some in PBEsol, crystals that were too anharmonic for this method or had imaginary modes came out at 0.3 to 4 times the measured value."}, "notes": ["Wavevectors q are in the reciprocal axes of the conventional cell.", "The remaining notes are on the crystal's structure and ground state.", "The gap in r²SCAN is typically 20 to 30% too narrow, by our tests."], "caution": "Some of these results are doubtful; see the notes after them.", "values": {"conductivity_W_per_m_K": null}, "structure": {"cell": {"a": 4.178, "b": 5.993, "c": 7.061}, "sites": [["Rb", "4i", 0, 0, 0.2561], ["O", "4g", 0, 0.3744, 0]], "relaxed_in": "r²SCAN", "starting_structure": "a calculated one from the Materials Project"}, "ground_state": {"method": "r²SCAN", "program": "dft", "energy_above_hull_meV_per_atom": 0, "magnetic_order": "none"}, "notes_on_the_results": {"notes": ["The conductivity isn't settled, since at 300 K the calculated widths of its phonons are on average 15.3% of their frequencies, counting none as over 100%, and we trust this perturbation theory only up to 8%. Without four-phonon scattering, whose calculated rates are unsure once they are so high, the mean width would be 7.5%. The fitted force constants give no imaginary phonon.", "The solution itself came to 2.97 W/(m K), as a mean over directions. That and the figures below may be far off, and count as no values. In our tests, crystals that were too anharmonic mostly came out at 0.4 to 0.9 times their measured conductivities, but CuI at 4 times. The force constants were fitted to the forces in 128 randomly displaced supercells, with Born charges found by perturbation theory with r²SCAN.", "By direction, the solution came to 4.07 W/(m K) along a, 2.50 along b and 2.32 along c.", "The heat capacity is 1.68 MJ/(m³ K). In displacements as large as classical thermal motion's, the cubic forces are 27% of the harmonic ones. The strongest bonds set that figure, which says little of a loosely held atom. Over all the modes, most of which carry little heat, the phonons' widths are on average 15.3% of their frequencies, and would be 7.5% without four-phonon scattering. Four-phonon collisions make 16% of the scattering of those that carry the heat.", "Half of the heat is carried by phonons below 41 cm⁻¹, and nine tenths below 81, in a spectrum that reaches 828 and whose widest gap runs from 301 to 825. Half is carried by free paths of over 22 nm, in modes that hold 2.2% of the heat capacity. Half is carried by phonons that are faster than 1.9 km/s, and half by those that live longer than 10 ps. These medians follow whichever modes still carry the heat, so more scattering can raise them.", "By frequency, in steps of 20 cm⁻¹ from zero, the shares of the heat are 20, 29, 28, 14, 5 and 2%, with 3% above 120. By branch, counted from the lowest at each wavevector, the first 6 carry 29, 36, 27, 2, 2 and 1%, and the other 6 together 3%.", "These are the 8 modes with the largest shares of the heat on this mesh of 4,114 wavevectors, each with its number of equivalent wavevectors, its frequency, speed and lifetime, and their joint share: branch 2 at q = (0, 1/11, 0), ×2, 8 cm⁻¹, 1.6 km/s, 370 ps, 1.6%; branch 3 at q = (0, 0, 1/11), ×2, 16 cm⁻¹, 3.7 km/s, 84 ps, 1.6%; branch 3 at q = (1/17, 0, 0), ×2, 16 cm⁻¹, 3.4 km/s, 84 ps, 1.5%; branch 2 at q = (1/17, 1/11, 1/11), ×8, 15 cm⁻¹, 2.0 km/s, 64 ps, 1.2%; branch 2 at q = (1/17, 0, 0), ×2, 8 cm⁻¹, 1.6 km/s, 260 ps, 1.1%; branch 3 at q = (1/17, 0, 1/11), ×4, 20 cm⁻¹, 3.2 km/s, 40 ps, 1.1%; branch 3 at q = (1/17, 1/11, 1/11), ×8, 27 cm⁻¹, 3.2 km/s, 20 ps, 1.0%; branch 2 at q = (1/17, 0, 1/11), ×4, 13 cm⁻¹, 2.1 km/s, 91 ps, 1.0%. The modes nearest Γ also stand for the longer waves that the mesh misses, so their shares, and those of the lowest frequencies, depend on the mesh. The four-phonon rates are sampled at random, so the lifetime and share of a mode that is scattered mostly that way can be far off.", "It would be the same with one isotope of each element, and 4% lower by relaxation times, which treat every collision as resisting the flow. Tunnelling between modes gives 6% of it, or 0.18 W/(m K), which is left out of the shares of the heat above. Our own correction for the longest sound waves, which phono3py's mesh samples poorly, gives 7% of the conductivity. In grains of 100 nm, whose walls scatter every phonon, it is 2.23 W/(m K), or 75% as much. That includes 0.18 W/(m K) of tunnelling, which was calculated again with the walls' scattering added to the modes' widths. Of the heat in those grains, tunnelling aside, half is carried below 48 cm⁻¹ and nine tenths below 89, and the lowest three branches carry 90%. With tunnelling, the conductivity within such a grain is 3.15 W/(m K) along a, 1.85 along b and 1.68 along c. Tunnelling isn't calculated again for the mean value with one isotope of each element, but is held at 0.18 W/(m K). No value is given without four-phonon scattering, since it came out over three times as high or unphysical, as can happen where a mode has almost no three-phonon decay on the mesh.", "By the fitted force constants, the lowest optical mode at Γ is 91 cm⁻¹, moving the atoms mostly along a, with 100% of its kinetic energy on Rb; and the lowest mode of the waves that double the cell, at q = (0, 1/2, 1/2), is 38 cm⁻¹, moving the atoms mostly along a, with 84% of its kinetic energy on Rb and 16% on O. Under 40 cm⁻¹ the fit can be off by tens of cm⁻¹, and can hide a weak instability. A mode can be low because its atoms are heavy, so these shares needn't show which atom is held most loosely.", "At 300 K its phonons are strongly damped. Heat then also shifts their frequencies, which is left out, and can change the value by a third or more.", "A separate calculation of its harmonic spectrum, by frozen waves, found no imaginary mode at its own wavevectors."]}, "run_times": {"this_property": ["Drawing of randomly displaced supercells: 1 s on 4 vCPUs (Intel Xeon).", "r²SCAN single point, 130 runs: from 5 s (16 atoms, 2×2×2 k-mesh) to 24 s (32 atoms, 12 k-points) on 4 vCPUs (AMD EPYC), summing to 25 min.", "r²SCAN single point, 2 runs (32 atoms, 16 k-points): 10 to 11 s each on 16 vCPUs (AMD EPYC).", "r²SCAN DFPT permittivity and Born charges with their ground state (4 atoms, 192 k-points, further k-points of its own for the field's response): 15 s on 4 vCPUs (AMD EPYC).", "phono3py and FourPhonon, phonon Boltzmann transport with three-phonon scattering and randomly sampled four-phonon processes, after a fit of force constants to given forces (4 atoms, 4,114 three-phonon q-points): 10 min on 16 vCPUs (AMD EPYC).", "Together these used 4.5 vCPU-hours."]}}